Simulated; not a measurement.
{"title": "Diffusion of Nb through Ta₂AlC, by Al vacancies", "series": ["Guests in Ta₂AlC, on the Al site", "Nb in conducting carbides, on a metal's site"], "method": "Plane-wave PAW DFT in our DFT code, in a neutral periodic cell of the ideal crystal, of fixed size, at 0 K, with no zero-point energy or spin–orbit coupling. The learned potential PET-OMat-S 1.0 proposed starting structures, and gives none of the values. r²SCAN relaxed them with quicker settings: a 2×2×2 k-mesh, a smearing of 0.2 eV, coarser grids, larger cores for a host's late metals, and plane waves that fade out around 390 eV. r²SCAN's energies are single points at those structures, on a 6×6×5 mesh (interpolated from a coarser one) with that cutoff at 390 eV and a search for lower electronic and magnetic states, and are extrapolated from a smearing of 0.1 eV to none. PBEsol, RPBE and optB86b-vdW gave single points on the coarse mesh, with spin only where r²SCAN has moments and with those structures stretched to each one's own lattice, and take r²SCAN's correction for the mesh. Tantalum has 13 valence electrons.", "search": "The potential found 10 forms and tried 37 paths between them. r²SCAN then made 11 relaxations, screened the saddles that could matter by single points, and made 3 climbing-image elastic bands, from bent starts. No saddle's vibrations were calculated. The search allows one vacancy, within 6.1 Å of the guest, and at most one host atom on a wrong site, so it leaves out clusters of vacancies. This is diffusion through the perfect lattice, while in a real film grain boundaries are often much faster.", "definitions": "The migration barrier is the highest saddle of the lowest path found on which the guest can travel without end, over the defect's lowest form. The pair has to travel as a whole, so the vacancy must also get round the guest, or leave it and come back. A binding energy is positive where the two attract. The activation energies are the highest saddle over the lone guest on its site, with and without the cost of making the vacancy, and hold at low temperature while few guests are paired. But where a vacancy costs less than the binding energy, most guests on these sites are paired in equilibrium, so the one with equilibrium vacancies counts from the pair, and equals the migration barrier. Clusters aren't allowed for. A guest that prefers another sort of site has to pay that difference too. A removed host atom joins its own pure element (body-centred cubic Ta; face-centred cubic Al; diamond), so energies for different sites aren't for one equilibrium. A relaxation volume is by how much the defect would swell the crystal at a fixed shape (which the bulk modulus also assumes), and directions are on the conventional cell's three axes.", "known_errors": "Against measurements, the main method's activation energies with equilibrium vacancies, taken at a pure element's chemical potential or midway between the two and not at these records' narrower limits, were 51% off on average (2.25 eV, and at worst 101% too high, for Mo in MoSi₂) for 10 cases in TiC, ZrC, NbC, NiAl, MoSi₂, TiSi₂, CoSi₂ and TiN, and 9 were too high. That misses our mark for the values. The other functionals erred alike. The cell's size and the search's limits explain a part. The rest, which wasn't tested, is probably that real samples are off stoichiometry, and diffuse by clusters of defects or along boundaries. So diffusion in a real film may be many decades faster. The barrier wasn't checked apart from the other terms. In tests, a final mesh 1.6 times as dense moved 9 barriers by 0.01 eV on average (0.4% of their size, and 0.03 eV at most), and 21 vacancies' formation energies by 0.03 eV on average (1.4% of their size, and 0.13 eV at most). Cells of twice the size moved 14 barriers by 0.09 eV on average (3.0% of their size, and 0.39 eV at most), and 12 vacancies' formation energies by 0.07 eV on average (2.3% of their size, and 0.29 eV at most). VASP in our DFT code's place moved 7 barriers by 0.01 eV on average (0.3% of their size, and 0.02 eV at most), and 4 vacancies' formation energies by 0.01 eV on average (0.3% of their size, and 0.02 eV at most). The search can miss a lower path or form. Of 53 routes that a test searched again, twice as hard and with other potentials, 4 ended with a saddle or a resting form over 0.1 eV lower, and 2 with one that much higher, by up to 23% of the barrier. Binding energies are less sure in proportion. The denser mesh moved 7 of them by 0.03 eV on average (9% of their size, and 0.06 eV at most), and the larger cells moved 10 by 0.04 eV (10%, and 0.14 eV at most).", "host": {"name": "Ta₂AlC", "structure": "layered MAX phase", "space_group": "P6_3/mmc (194)", "r²SCAN lattice constants, Å": [3.076, 3.076, 13.93], "r²SCAN bulk modulus, GPa": 205, "supercell": "128 sites, at least 12.3 Å from their images", "formation energy, eV per atom": {"r²SCAN": -0.62, "PBEsol": -0.58, "RPBE": -0.56, "optB86b-vdW": -0.57}}, "values": {"migration barrier, eV": {"r²SCAN": 1.34, "PBEsol": 1.22, "RPBE": 1.21, "optB86b-vdW": 1.21}, "vacancy's formation energy, eV": {"against pure Al": {"r²SCAN": 2.94, "PBEsol": 3.01, "RPBE": 2.71, "optB86b-vdW": 2.92}}, "activation energy with equilibrium vacancies, eV": {"against pure Al": {"r²SCAN": 4.35, "PBEsol": 4.29, "RPBE": 3.98, "optB86b-vdW": 4.19}}, "binding energy of the lowest pair, eV": {"r²SCAN": -0.07, "PBEsol": -0.06, "RPBE": -0.07, "optB86b-vdW": -0.06}, "activation energy at a fixed concentration of vacancies, eV": {"r²SCAN": 1.41, "PBEsol": 1.28, "RPBE": 1.28, "optB86b-vdW": 1.27}, "r²SCAN binding energy of a pair 5.33 Å apart, eV": -0.07, "the path's highest hop that moves the guest": {"in which": "the guest moves 3.2 Å", "its top over the lowest pair, eV": {"r²SCAN": 1.34, "PBEsol": 1.22, "RPBE": 1.21, "optB86b-vdW": 1.21}}, "directions": "That barrier is for travel within the (0 0 1) plane or any equivalent. No way in all three dimensions was established. A vacancy that goes further than 6.1 Å from the guest wasn't tried, and might open more directions at that barrier.", "agreement": "r²SCAN, PBEsol, RPBE and optB86b-vdW put the migration barrier from 1.21 to 1.34 eV, a spread of 10% of r²SCAN's value."}, "rates": {"about": "Each is log₁₀ of a rate in s⁻¹, as ν exp(−E/kT) with that functional's energy. ν is 2.6 THz, the frequency in a sine-shaped well of the limiting hop's r²SCAN height, length and mass. That leaves out the entropy and the number of equivalent hops, which can add two or more decades, and an error of 0.1 eV is 0.75 decades at 400 °C.", "one pair's passages over the highest saddle": {"100 °C": {"r²SCAN": -5.7, "PBEsol": -4.1, "RPBE": -3.9, "optB86b-vdW": -3.9}, "400 °C": {"r²SCAN": 2.4, "PBEsol": 3.3, "RPBE": 3.4, "optB86b-vdW": 3.4}, "800 °C": {"r²SCAN": 6.1, "PBEsol": 6.7, "RPBE": 6.7, "optB86b-vdW": 6.7}}}, "the lowest form, in r²SCAN": {"form": "The guest is on a site of Al, 0.04 Å from its centre. Empty site: Al (5.3 Å from the guest).", "guest's nearest atoms' distances, Å": {"Ta": [2.87, 2.87, 2.88, 2.89, 2.9, 2.9], "Al": [3.01, 3.05, 3.05, 3.06, 3.07, 3.07]}, "guest's moment, μB": 0.0, "relaxation volume, Å³": 4.1, "atoms around the guest (x y z from it, Å)": "Ta -1.51 0.89 2.27; Ta -1.51 0.89 -2.27; Ta 0.04 -1.78 2.27; Ta 0.04 -1.78 -2.28; Ta 1.57 0.89 2.27; Ta 1.57 0.89 -2.27; Al -1.44 -2.64 0.00; Al -3.05 0.12 0.00; Al 1.58 2.61 0.00; Al 1.52 -2.65 0.00; Al -1.60 2.62 0.00; Al 3.07 0.05 0.00"}, "the highest saddle, in r²SCAN": {"on a hop in which": "the guest moves 3.2 Å", "guest's nearest atoms' distances, Å": {"Al": [2.62, 2.85], "Ta": [2.66, 2.66, 3.05, 3.05, 3.06, 3.06]}, "guest's moment, μB": 0.0, "relaxation volume, Å³": 4.3, "atoms around the guest (x y z from it, Å)": "Al 2.27 1.31 0.00; Ta -1.10 -0.64 2.33; Ta -1.10 -0.64 -2.33; Al -2.48 -1.41 0.00; Ta 0.51 2.01 -2.24; Ta 0.51 2.01 2.24; Ta 2.00 -0.57 -2.24; Ta 2.00 -0.57 2.24"}, "path": {"about": "Energies here are r²SCAN's with the quicker settings, over form A, which is the lowest with the final ones. These hops can be repeated without end, and each round advances the guest by 2.66 Å along [1 2 0] on average.", "forms": {"A": {"energy, eV": 0.0, "form": "The guest is on a site of Al, 0.04 Å from its centre. Empty site: Al (5.3 Å from the guest)."}, "B": {"energy, eV": 0.01, "form": "The guest is on a site of Al, 0.13 Å from its centre. Empty site: Al (3.1 Å from the guest)."}, "C": {"energy, eV": 0.05, "form": "The guest is on a site of Al, 0.04 Å from its centre. Empty site: Al (5.4 Å from the guest)."}}, "hops": [{"from": "A", "to": "B", "in which": "an atom of Al moves 2.91 Å", "top, eV": 0.76}, {"from": "B", "to": "C", "in which": "an atom of Al moves 2.97 Å", "top, eV": 0.75}, {"from": "C", "to": "B", "in which": "an atom of Al moves 2.97 Å", "top, eV": 0.75}, {"from": "B", "to": "B", "in which": "the guest moves 3.2 Å", "top, eV": 1.31}, {"from": "B", "to": "A", "in which": "an atom of Al moves 2.91 Å", "top, eV": 0.76}]}, "run_times": ["r²SCAN relaxation of the perfect supercell, in our DFT code (128 atoms): 80 s on 16 vCPUs (AMD EPYC).", "r²SCAN single points at the full cutoff, on the fine mesh with a search for lower electronic states, and on the coarse mesh, in our DFT code, 2 runs (127 to 128 atoms): 468 to 488 s each on 32 vCPUs (AMD EPYC).", "single points in PBEsol, RPBE, optB86b-vdW, in our DFT code, 2 runs (127 to 128 atoms): 179 to 204 s each on 8 vCPUs (AMD EPYC, Intel Xeon).", "relaxations of a reference crystal or molecule in each functional, in our DFT code, 10 runs (1 to 8 atoms): 4 to 43 s each on 8 vCPUs (AMD EPYC, Intel Xeon).", "a search for forms and paths with the learned potential PET-OMat-S 1.0, which only proposes structures (127 atoms): 362 s on 8 vCPUs (Intel Xeon).", "a stretch of the search for the lowest path, which is many r²SCAN relaxations and elastic bands, in our DFT code (127 atoms): 123 s on one H100.", "r²SCAN single points at the full cutoff, on the fine mesh with a search for lower electronic states, and on the coarse mesh, in our DFT code, 4 runs (127 to 128 atoms): 36 to 62 s each on one H100.", "single points in PBEsol, RPBE, optB86b-vdW, in our DFT code, 2 runs (127 to 128 atoms): 15 to 20 s each on one H100.", "a search for single sites' forms with the learned potential PET-OMat-S 1.0, which only proposes structures, 2 runs (127 to 128 atoms): 87 to 206 s each on 4 vCPUs (AMD EPYC).", "r²SCAN relaxations of one site, in our DFT code, 2 runs (127 to 128 atoms): 257 to 274 s each on 8 vCPUs (AMD EPYC, AMD EPYC 9755)."]}